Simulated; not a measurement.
{"formula": "Dy2TiO5", "space_group": "Pnma", "property": "relaxed structure and formation energy", "method": {"name": "r²SCAN", "program": "our DFT code", "known_error": "On compounds of trivalent lanthanides with 4f in the core in our tests, it missed measured volumes by 1.5% and five formation enthalpies by 0.1 eV per atom on average. Its competing phases and elements may have used any of our builds. Put on one zero, their energies agreed within 0.13 meV per atom in nine of ten, but about one magnetic run in fifty ended in another state."}, "notes": ["A learned potential took the relaxation's first steps, and DFT finished it. No distortion of lower symmetry was looked for, except any that an order of spins or orbitals brings, so the crystal may be unstable against one.", "The hull is built from a list of measured and predicted phases of these elements, in the same method. Most of those were relaxed by a learned potential and then loosely by DFT, which in a few left the potential's cell as it was.", "A label such as Dy1 counts that element's sites, in the structure's order.", "The relaxed crystal is itself among the listed phases, one from the Materials Project.", "Dy is calculated as trivalent, with its 4f electrons held in the core, so their moment and levels are left out. Its PAW file is pslibrary's, regenerated with an added f projector that was set by agreement with VASP.", "Holding 4f in the core leaves false steps in formation energy from one lanthanide to the next. In our tests against measurement, and relative to La₂O₃, the sesquioxides in plain r²SCAN are bound too weakly by 0.4 eV for each Pr, 0.25 for Nd and 0.1 for Sm, and too strongly by up to 0.1 for Tb to Er and 0.2 for Tm. Gd's and Lu's, with 4f in the valence, are 0.15 and 0.2 too weak on that scale. The steps are smaller in alloys. The energy above the hull mostly cancels these steps. A frozen 4f shell overstates the lanthanides' contraction. In our r²SCAN tests against measured cells, insulators' volumes were typically 2% too large with Pr or Nd and 1 to 2% too small with Dy to Tm, against 0.5% too large with Y, La or Lu.", "The gap in r²SCAN is usually too narrow, but the 4f levels that are left out, above all Pr's and Tb's, can really lie inside a wide gap, and make the real one narrower still."], "values": {"formation_energy_eV_per_atom": -3.772, "energy_above_hull_meV_per_atom": 0, "band_gap_eV": 3.88, "gap_is_direct": false, "least_direct_gap_eV": 3.99, "density_g_per_cm3": 7.04, "volume_Å3_per_atom": 13.34, "magnetic_order_without_4f_moments": "none", "dimensions_of_bonding": 3, "is_polar": false, "nearest_neighbours_Å": {"Ti–O": 1.77, "Dy–O": 2.27}, "neighbours": {"Dy1 and Dy2": "7 O at 2.27 to 2.36 Å", "Ti": "5 O at 1.77 to 1.95 Å [TiO₅ square pyramid]", "O1": "1 Ti at 1.77 Å and 2 Dy at 2.36 Å", "O2 and O3": "1 Ti at 1.89 to 1.90 Å and 3 Dy at 2.27 to 2.34 Å", "O4": "2 Ti at 1.95 Å (141° apart) and 2 Dy at 2.34 and 2.36 Å", "O5": "4 Dy (1 at 2.30, 1 at 2.33 and 2 at 2.34 Å)"}, "shortest_distances_of_other_pairs_Å": {"Dy–Ti": 3.33, "Dy–Dy": 3.59, "Ti–Ti": 3.68}, "lowest_mixture_of_other_formulas": [{"formula": "Dy2Ti2O7", "space_group": "P2_1", "share_of_atoms": 0.688, "formation_energy_eV_per_atom": -3.68, "structure_is_from": "the Materials Project"}, {"formula": "Dy2O3", "space_group": "Ia-3", "share_of_atoms": 0.312, "formation_energy_eV_per_atom": -3.911, "structure_is_from": "the Materials Project"}], "energy_above_that_mixture_meV_per_atom": -19}, "structure": {"cell": {"a": 10.326, "b": 3.681, "c": 11.233}, "sites": [["Dy", "4c", 0.1159, 0.25, 0.2237], ["Dy", "4c", 0.1364, 0.25, 0.5559], ["Ti", "4c", 0.1734, 0.25, 0.8809], ["O", "4c", 0.006, 0.25, 0.846], ["O", "4c", 0.2242, 0.25, 0.043], ["O", "4c", 0.2557, 0.25, 0.7297], ["O", "4c", 0.264, 0.25, 0.3836], ["O", "4c", 0.4937, 0.25, 0.105]], "relaxed_in": "r²SCAN", "before_relaxation": {"source": "a calculated one from the Materials Project", "space_group": "Pnma", "cell": {"a": 10.346, "b": 3.679, "c": 11.246}, "sites": [["Dy", "4c", 0.1151, 0.25, 0.2231], ["Dy", "4c", 0.1361, 0.25, 0.5563], ["Ti", "4c", 0.1746, 0.25, 0.8806], ["O", "4c", 0.0069, 0.25, 0.8454], ["O", "4c", 0.2238, 0.25, 0.043], ["O", "4c", 0.2567, 0.25, 0.7289], ["O", "4c", 0.2623, 0.25, 0.3833], ["O", "4c", 0.4931, 0.25, 0.1052]]}}, "notes_on_the_results": {"notes": ["Through its 7 O, Dy1 shares edges with 5 Dy and 2 Ti, and corners with 2 Dy and 3 Ti. Through its 7 O, Dy2 shares edges with 7 Dy and 2 Ti, and corners with 2 Dy and 1 Ti. Through its 5 O, Ti shares edges with 4 Dy, and corners with 4 Dy and 2 Ti (Ti–O–Ti 141°).", "The formation energy is relative to hcp Dy (taken without spin, though weak 5d moments would lower that metal by about 20 meV per atom in r²SCAN with 4f frozen), ω-Ti (lower in r²SCAN than its usual form) and O₂ molecules.", "Learned potentials relaxed some other structures of this formula and put them higher, and DFT didn't calculate them, so one may still be lower. Of those with another symmetry than this one, the nearest are in space groups C2/c and Cmcm, and are estimated to lie about 95 and 115 meV per atom higher.", "No moments survive from a start with parallel spins.", "The band gap is indirect, from a point near k = (0.37, 0.36, 0) to Γ. The least direct gap lies at Γ. Here k is in the reciprocal axes of the conventional cell."]}, "run_times": {"relaxation_and_ground_state": ["The learned potential PET-OMat, first guess at the structure, which DFT may not use (32 atoms): 13 s on 4 vCPUs (AMD EPYC).", "Our DFT code, r²SCAN single point (32 atoms, 24 k-points, spin-polarised): 24 s on 4 vCPUs (AMD EPYC).", "Our DFT code, r²SCAN single point (32 atoms, 90 k-points): 15 s on 16 vCPUs (AMD EPYC).", "Our DFT code, r²SCAN relaxation (32 atoms, 24 k-points, 5 steps): 18 s on 16 vCPUs (AMD EPYC).", "Our DFT code, r²SCAN single point with band energies, 3 runs (32 atoms, 24 k-points): from 11 s (bands at 17 k-points) to 25 s (bands at 63 k-points) on 16 vCPUs (AMD EPYC), summing to 47 s.", "Together these used 24 vCPU-minutes."]}}